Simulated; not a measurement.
{"series": "Core levels of the products of the adsorption of thiophene on the metals, nitrides and oxides that meet in selective deposition", "what_changes": "the surface", "about": "These values are gathered from the members' own records, and the series may have further members that aren't given here. A pair of members is compared in the methods that have both. The methods disagree on it if two put it in opposite orders, each by more than any stated margin, and it's otherwise too close to tell if one is within that margin. Signs are counted likewise. A percentage is null where the mean size is within the margin. Agreement between methods doesn't show that they're right.", "quantities": [{"quantity": "S 2p3/2 binding energy from the Fermi level, in eV", "methods_and_checks": ["Plane-wave PAW DFT in VASP 6.6.1, as the difference of total energies with and without a core hole, corrected on a surface for the hole's periodic images. Each functional takes the same structure, which r²SCAN+rVV10 in our DFT code relaxed, mostly from a learned potential's proposal. Each element's binding energies are tied to one measured line, so the functionals' agreement on their size shows little, and it's their changes between members that test them. The runs have a frozen core, and on our test molecules r²SCAN's 2p shifts of Al, Si, P and S were on average 6 to 7% larger than all-electron PySCF's, by up to 0.6 eV, and some metals' were off by as large a share or more. A small shift whose initial- and final-state parts nearly cancel can be off by a larger one. A member with unlike atoms of an element gives the sort that its note names. Unless the quantity names an element, that atom can be of another element from one member to the next, as the one that binds comes first. Outside metals each face has its own zero, its vacuum level, so a change of binding energy between faces includes that of their potentials, and spectra wouldn't show it as it stands. Members can differ in their site and coverage, and their own records have the known errors."], "members": [{"member": "bare Co(0001)", "note": "2p3/2 of S in C4H4S, bonded to C, and to 2 Co of the surface; its sort is unchecked against measurements", "r²SCAN": 162.21, "RPBE": 162.3, "PBEsol": 162.38}, {"member": "bare Ru(0001)", "note": "2p3/2 of S in C4H4S, bonded to C, and to 2 Ru of the surface; its sort is unchecked against measurements", "r²SCAN": 162.35, "RPBE": 162.43, "PBEsol": 162.49}, {"member": "bare Mo(110)", "note": "2p3/2 of S in C4H4S, bonded to C, and to 2 Mo of the surface; its sort is unchecked against measurements", "r²SCAN": 162.34, "RPBE": 162.41, "PBEsol": 162.47}, {"member": "bare W(110)", "note": "2p3/2 of S, bonded to 3 W of the surface; its sort is unchecked against measurements", "r²SCAN": 161.62, "RPBE": 161.71, "PBEsol": 161.79}], "agreement": {"margin": 0.1, "all methods": {"on_each_member's_sign": {"agree": 4, "disagree": 0}, "on_each_pair's_order": {"agree": 4, "disagree": 0, "too_close_to_tell": 2}}, "RPBE against r²SCAN": {"on_each_member's_sign": {"agree": 4, "disagree": 0}, "on_each_pair's_order": {"agree": 5, "disagree": 0, "too_close_to_tell": 1}, "mean_difference": 0.0825, "mean_absolute_difference_as_percent_of_the_mean_size": 0.1, "mean_absolute_difference_in_changes_between_members_as_percent_of_their_mean_size": 3.0}, "PBEsol against r²SCAN": {"on_each_member's_sign": {"agree": 4, "disagree": 0}, "on_each_pair's_order": {"agree": 4, "disagree": 0, "too_close_to_tell": 2}, "mean_difference": 0.152, "mean_absolute_difference_as_percent_of_the_mean_size": 0.1, "mean_absolute_difference_in_changes_between_members_as_percent_of_their_mean_size": 6.5}}}, {"quantity": "shift from free thiophene's S bonded to 2 C, in eV", "methods_and_checks": ["Plane-wave PAW DFT in VASP 6.6.1, as the difference of total energies with and without a core hole, corrected on a surface for the hole's periodic images. Each functional takes the same structure, which r²SCAN+rVV10 in our DFT code relaxed, mostly from a learned potential's proposal. Each element's binding energies are tied to one measured line, so the functionals' agreement on their size shows little, and it's their changes between members that test them. The runs have a frozen core, and on our test molecules r²SCAN's 2p shifts of Al, Si, P and S were on average 6 to 7% larger than all-electron PySCF's, by up to 0.6 eV, and some metals' were off by as large a share or more. A small shift whose initial- and final-state parts nearly cancel can be off by a larger one. A member with unlike atoms of an element gives the sort that its note names. Unless the quantity names an element, that atom can be of another element from one member to the next, as the one that binds comes first. Outside metals each face has its own zero, its vacuum level, so a change of binding energy between faces includes that of their potentials, and spectra wouldn't show it as it stands. Members can differ in their site and coverage, and their own records have the known errors."], "members": [{"member": "bare Co(0001)", "note": "2p3/2 of S in C4H4S, bonded to C, and to 2 Co of the surface; counted from free thiophene's S bonded to 2 C; its sort is unchecked against measurements", "r²SCAN": -2.62, "RPBE": -2.7, "PBEsol": -2.42}, {"member": "bare Ru(0001)", "note": "2p3/2 of S in C4H4S, bonded to C, and to 2 Ru of the surface; counted from free thiophene's S bonded to 2 C; its sort is unchecked against measurements", "r²SCAN": -2.44, "RPBE": -2.49, "PBEsol": -2.23}, {"member": "bare Mo(110)", "note": "2p3/2 of S in C4H4S, bonded to C, and to 2 Mo of the surface; counted from free thiophene's S bonded to 2 C; its sort is unchecked against measurements", "r²SCAN": -2.87, "RPBE": -2.93, "PBEsol": -2.68}, {"member": "bare W(110)", "note": "2p3/2 of S, bonded to 3 W of the surface; counted from free thiophene's S bonded to 2 C; its sort is unchecked against measurements", "r²SCAN": -3.3, "RPBE": -3.39, "PBEsol": -3.18}], "agreement": {"margin": 0.1, "all methods": {"on_each_member's_sign": {"agree": 4, "disagree": 0}, "on_each_pair's_order": {"agree": 6, "disagree": 0}}, "RPBE against r²SCAN": {"on_each_member's_sign": {"agree": 4, "disagree": 0}, "on_each_pair's_order": {"agree": 6, "disagree": 0}, "mean_difference": -0.07, "mean_absolute_difference_as_percent_of_the_mean_size": 2.5, "mean_absolute_difference_in_changes_between_members_as_percent_of_their_mean_size": 4.9}, "PBEsol against r²SCAN": {"on_each_member's_sign": {"agree": 4, "disagree": 0}, "on_each_pair's_order": {"agree": 6, "disagree": 0}, "mean_difference": 0.18, "mean_absolute_difference_as_percent_of_the_mean_size": 6.4, "mean_absolute_difference_in_changes_between_members_as_percent_of_their_mean_size": 9.9}}}, {"quantity": "C 1s binding energy from the Fermi level, in eV", "methods_and_checks": ["Plane-wave PAW DFT in VASP 6.6.1, as the difference of total energies with and without a core hole, corrected on a surface for the hole's periodic images. Each functional takes the same structure, which r²SCAN+rVV10 in our DFT code relaxed, mostly from a learned potential's proposal. Each element's binding energies are tied to one measured line, so the functionals' agreement on their size shows little, and it's their changes between members that test them. The runs have a frozen core, and on our test molecules r²SCAN's 2p shifts of Al, Si, P and S were on average 6 to 7% larger than all-electron PySCF's, by up to 0.6 eV, and some metals' were off by as large a share or more. A small shift whose initial- and final-state parts nearly cancel can be off by a larger one. A member with unlike atoms of an element gives the sort that its note names. Unless the quantity names an element, that atom can be of another element from one member to the next, as the one that binds comes first. Outside metals each face has its own zero, its vacuum level, so a change of binding energy between faces includes that of their potentials, and spectra wouldn't show it as it stands. Members can differ in their site and coverage, and their own records have the known errors."], "members": [{"member": "bare Co(0001)", "note": "1s of C in C4H4S, bonded to H and C, and to 3 Co of the surface; its sort is unchecked against measurements", "r²SCAN": 283.58, "RPBE": 283.77, "PBEsol": 283.95}, {"member": "bare Ru(0001)", "note": "1s of C in C4H4S, bonded to H and C, and to 3 Ru of the surface; its sort is unchecked against measurements", "r²SCAN": 284.12, "RPBE": 284.19, "PBEsol": 284.33}, {"member": "bare Mo(110)", "note": "1s of C in C4H4S, bonded to H and C, and to 3 Mo of the surface; its sort is unchecked against measurements", "r²SCAN": 283.8, "RPBE": 283.87, "PBEsol": 284.02}, {"member": "bare W(110)", "note": "1s of C in C4H4, bonded to H and C, and to 3 W of the surface; its sort is unchecked against measurements", "r²SCAN": 283.73, "RPBE": 283.79, "PBEsol": 283.93}], "agreement": {"margin": 0.1, "all methods": {"on_each_member's_sign": {"agree": 4, "disagree": 0}, "on_each_pair's_order": {"agree": 3, "disagree": 0, "too_close_to_tell": 3}}, "RPBE against r²SCAN": {"on_each_member's_sign": {"agree": 4, "disagree": 0}, "on_each_pair's_order": {"agree": 3, "disagree": 0, "too_close_to_tell": 3}, "mean_difference": 0.0975, "mean_absolute_difference_as_percent_of_the_mean_size": 0.0, "mean_absolute_difference_in_changes_between_members_as_percent_of_their_mean_size": 23.1}, "PBEsol against r²SCAN": {"on_each_member's_sign": {"agree": 4, "disagree": 0}, "on_each_pair's_order": {"agree": 3, "disagree": 0, "too_close_to_tell": 3}, "mean_difference": 0.25, "mean_absolute_difference_as_percent_of_the_mean_size": 0.1, "mean_absolute_difference_in_changes_between_members_as_percent_of_their_mean_size": 30.8}}}, {"quantity": "shift from free thiophene's C bonded to H, C and S, in eV", "methods_and_checks": ["Plane-wave PAW DFT in VASP 6.6.1, as the difference of total energies with and without a core hole, corrected on a surface for the hole's periodic images. Each functional takes the same structure, which r²SCAN+rVV10 in our DFT code relaxed, mostly from a learned potential's proposal. Each element's binding energies are tied to one measured line, so the functionals' agreement on their size shows little, and it's their changes between members that test them. The runs have a frozen core, and on our test molecules r²SCAN's 2p shifts of Al, Si, P and S were on average 6 to 7% larger than all-electron PySCF's, by up to 0.6 eV, and some metals' were off by as large a share or more. A small shift whose initial- and final-state parts nearly cancel can be off by a larger one. A member with unlike atoms of an element gives the sort that its note names. Unless the quantity names an element, that atom can be of another element from one member to the next, as the one that binds comes first. Outside metals each face has its own zero, its vacuum level, so a change of binding energy between faces includes that of their potentials, and spectra wouldn't show it as it stands. Members can differ in their site and coverage, and their own records have the known errors."], "members": [{"member": "bare Co(0001)", "note": "1s of C in C4H4S, bonded to H and C, and to 3 Co of the surface; counted from free thiophene's C bonded to H, C and S; its sort is unchecked against measurements", "r²SCAN": -2.12, "RPBE": -2.08, "PBEsol": -1.77}, {"member": "bare Ru(0001)", "note": "1s of C in C4H4S, bonded to H and C, and to 3 Ru of the surface; counted from free thiophene's C bonded to H, C and S; its sort is unchecked against measurements", "r²SCAN": -1.55, "RPBE": -1.58, "PBEsol": -1.31}, {"member": "bare Mo(110)", "note": "1s of C in C4H4S, bonded to H and C, and to 3 Mo of the surface; counted from free thiophene's C bonded to H, C and S; its sort is unchecked against measurements", "r²SCAN": -2.29, "RPBE": -2.32, "PBEsol": -2.06}, {"member": "bare W(110)", "note": "1s of C in C4H4, bonded to H and C, and to 3 W of the surface; counted from free thiophene's C bonded to H, C and S; its sort is unchecked against measurements", "r²SCAN": -2.08, "RPBE": -2.16, "PBEsol": -1.97}], "agreement": {"margin": 0.1, "all methods": {"on_each_member's_sign": {"agree": 4, "disagree": 0}, "on_each_pair's_order": {"agree": 4, "disagree": 0, "too_close_to_tell": 2}}, "RPBE against r²SCAN": {"on_each_member's_sign": {"agree": 4, "disagree": 0}, "on_each_pair's_order": {"agree": 5, "disagree": 0, "too_close_to_tell": 1}, "mean_difference": -0.025, "mean_absolute_difference_as_percent_of_the_mean_size": 2.2, "mean_absolute_difference_in_changes_between_members_as_percent_of_their_mean_size": 15.9}, "PBEsol against r²SCAN": {"on_each_member's_sign": {"agree": 4, "disagree": 0}, "on_each_pair's_order": {"agree": 4, "disagree": 0, "too_close_to_tell": 2}, "mean_difference": 0.233, "mean_absolute_difference_as_percent_of_the_mean_size": 11.6, "mean_absolute_difference_in_changes_between_members_as_percent_of_their_mean_size": 32.3}}}, {"quantity": "shift from free thiophene's C bonded to H and 2 C, in eV", "methods_and_checks": ["Plane-wave PAW DFT in VASP 6.6.1, as the difference of total energies with and without a core hole, corrected on a surface for the hole's periodic images. Each functional takes the same structure, which r²SCAN+rVV10 in our DFT code relaxed, mostly from a learned potential's proposal. Each element's binding energies are tied to one measured line, so the functionals' agreement on their size shows little, and it's their changes between members that test them. The runs have a frozen core, and on our test molecules r²SCAN's 2p shifts of Al, Si, P and S were on average 6 to 7% larger than all-electron PySCF's, by up to 0.6 eV, and some metals' were off by as large a share or more. A small shift whose initial- and final-state parts nearly cancel can be off by a larger one. A member with unlike atoms of an element gives the sort that its note names. Unless the quantity names an element, that atom can be of another element from one member to the next, as the one that binds comes first. Outside metals each face has its own zero, its vacuum level, so a change of binding energy between faces includes that of their potentials, and spectra wouldn't show it as it stands. Members can differ in their site and coverage, and their own records have the known errors."], "members": [{"member": "bare Co(0001)", "note": "1s of C in C4H4S, bonded to H and 2 C, and to Co of the surface; the mean of 1 at -1.33 and 1 at -0.91 in r²SCAN; counted from free thiophene's C bonded to H and 2 C; its sort is unchecked against measurements", "r²SCAN": -1.12, "RPBE": -1.24, "PBEsol": -0.98}, {"member": "bare Ru(0001)", "note": "1s of C in C4H4S, bonded to H and 2 C, and to Ru of the surface; counted from free thiophene's C bonded to H and 2 C; its sort is unchecked against measurements", "r²SCAN": -1.28, "RPBE": -1.35, "PBEsol": -1.11}, {"member": "bare Mo(110)", "note": "1s of C in C4H4S, bonded to H and 2 C, and to Mo of the surface; the mean of 1 at -1.54 and 1 at -1.26 in r²SCAN; counted from free thiophene's C bonded to H and 2 C; its sort is unchecked against measurements", "r²SCAN": -1.4, "RPBE": -1.5, "PBEsol": -1.27}, {"member": "bare W(110)", "note": "1s of C in C4H4, bonded to H and 2 C, and to W of the surface; counted from free thiophene's C bonded to H and 2 C; its sort is unchecked against measurements", "r²SCAN": -1.47, "RPBE": -1.61, "PBEsol": -1.44}], "agreement": {"margin": 0.1, "all methods": {"on_each_member's_sign": {"agree": 4, "disagree": 0}, "on_each_pair's_order": {"agree": 5, "disagree": 0, "too_close_to_tell": 1}}, "RPBE against r²SCAN": {"on_each_member's_sign": {"agree": 4, "disagree": 0}, "on_each_pair's_order": {"agree": 5, "disagree": 0, "too_close_to_tell": 1}, "mean_difference": -0.108, "mean_absolute_difference_as_percent_of_the_mean_size": 8.2, "mean_absolute_difference_in_changes_between_members_as_percent_of_their_mean_size": 19.7}, "PBEsol against r²SCAN": {"on_each_member's_sign": {"agree": 4, "disagree": 0}, "on_each_pair's_order": {"agree": 5, "disagree": 0, "too_close_to_tell": 1}, "mean_difference": 0.117, "mean_absolute_difference_as_percent_of_the_mean_size": 8.9, "mean_absolute_difference_in_changes_between_members_as_percent_of_their_mean_size": 36.8}}}, {"quantity": "shift from the substrate's own line, of a surface atom that the species has changed, in eV", "methods_and_checks": ["Plane-wave PAW DFT in VASP 6.6.1, as the difference of total energies with and without a core hole, corrected on a surface for the hole's periodic images. Each functional takes the same structure, which r²SCAN+rVV10 in our DFT code relaxed, mostly from a learned potential's proposal. Each element's binding energies are tied to one measured line, so the functionals' agreement on their size shows little, and it's their changes between members that test them. The runs have a frozen core, and on our test molecules r²SCAN's 2p shifts of Al, Si, P and S were on average 6 to 7% larger than all-electron PySCF's, by up to 0.6 eV, and some metals' were off by as large a share or more. A small shift whose initial- and final-state parts nearly cancel can be off by a larger one. A member with unlike atoms of an element gives the sort that its note names. Unless the quantity names an element, that atom can be of another element from one member to the next, as the one that binds comes first. Outside metals each face has its own zero, its vacuum level, so a change of binding energy between faces includes that of their potentials, and spectra wouldn't show it as it stands. Members can differ in their site and coverage, and their own records have the known errors."], "members": [{"member": "bare Co(0001)", "note": "2p3/2 of surface Co bonded to 9 Co, and to C and S of the species; its own record has a doubt; its sort is unchecked against measurements", "r²SCAN": -0.04, "RPBE": 0.04, "PBEsol": 0.03}, {"member": "bare Ru(0001)", "note": "3d5/2 of surface Ru bonded to 9 Ru, and to C and S of the species; its sort is unchecked against measurements", "r²SCAN": -0.07, "RPBE": -0.06, "PBEsol": -0.06}, {"member": "bare Mo(110)", "note": "3d5/2 of surface Mo bonded to 10 Mo, and to C and S of the species; its sort is unchecked against measurements", "r²SCAN": -0.11, "RPBE": -0.12, "PBEsol": -0.13}, {"member": "bare W(110)", "note": "4f7/2 of surface W bonded to 10 W, and to C and S of the species; its sort is unchecked against measurements", "r²SCAN": -0.06, "RPBE": -0.08, "PBEsol": -0.08}], "agreement": {"margin": 0.1, "all methods": {"on_each_member's_sign": {"agree": 1, "disagree": 0, "too_close_to_tell": 3}, "on_each_pair's_order": {"agree": 0, "disagree": 0, "too_close_to_tell": 6}}, "RPBE against r²SCAN": {"on_each_member's_sign": {"agree": 1, "disagree": 0, "too_close_to_tell": 3}, "on_each_pair's_order": {"agree": 0, "disagree": 0, "too_close_to_tell": 6}, "mean_difference": 0.015, "mean_absolute_difference_as_percent_of_the_mean_size": null, "mean_absolute_difference_in_changes_between_members_as_percent_of_their_mean_size": null}, "PBEsol against r²SCAN": {"on_each_member's_sign": {"agree": 1, "disagree": 0, "too_close_to_tell": 3}, "on_each_pair's_order": {"agree": 0, "disagree": 0, "too_close_to_tell": 6}, "mean_difference": 0.01, "mean_absolute_difference_as_percent_of_the_mean_size": null, "mean_absolute_difference_in_changes_between_members_as_percent_of_their_mean_size": null}}}]}